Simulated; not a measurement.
{"formula": "BiNiIn2S6", "space_group": "P2_1/m", "property": "band gap", "method": {"name": "HSE06, without phonons or spin–orbit coupling, but for the values that name the coupling", "program": "dft", "known_error": "In our tests on 44 magnetic insulators of 3d metals, HSE06 missed the measured gap, mostly an edge of absorption, by 0.7 eV on average, and was usually too wide."}, "notes": ["Whether the gap is direct is judged in the zone of the magnetic cell, which is twice as large as the crystal's primitive cell and folds its bands.", "HSE06 can open a false gap in a magnetic chalcogenide, pnictide or intermetallic compound of V, Cr, Fe, Co or Ni that is really a metal, or make a real gap far too wide: in one of our tests three times the measured one.", "That is with the moments along c, and is only an estimate, since a magnet's band edges may be other states in the two methods.", "The remaining notes are on the crystal's structure and ground state.", "r²SCAN's large moments can open a gap in a chalcogenide or pnictide of Fe, Co or Ni that is really a metal, as FeSe is, though a real gap may also be over twice as wide.", "r²SCAN+rVV10 can choose the wrong magnetic order, or give one to a crystal that really has none."], "caution": "The crystal's structure or ground state is in some doubt; see the notes after the results.", "structure": {"cell": {"a": 11.292, "b": 3.79, "c": 12.317, "beta": 115.08}, "sites": [["Bi", "2e", 0.1008, 0.25, 0.3925], ["Ni", "2e", 0.5872, 0.25, 0.893], ["In", "2e", 0.224, 0.25, 0.7743], ["In", "2e", 0.4626, 0.25, 0.3616], ["S", "2e", 0.3221, 0.25, 0.1301], ["S", "2e", 0.4296, 0.25, 0.7134], ["S", "2e", 0.654, 0.25, 0.5756], ["S", "2e", 0.6567, 0.25, 0.0849], ["S", "2e", 0.8676, 0.25, 0.3964], ["S", "2e", 0.9951, 0.25, 0.7742]], "relaxed_in": "r²SCAN+rVV10", "starting_structure": "a calculated one from the Open Quantum Materials Database"}, "values": {"band_gap_eV": 1.13, "gap_type": "indirect, but nearly direct", "least_direct_gap_eV": 1.15, "band_gap_with_spin_orbit_eV": 1.12, "sizes_of_the_largest_moments_within_atomic_spheres_μB": {"Ni": 0.96}}, "ground_state": {"method": "r²SCAN+rVV10", "program": "dft", "energy_above_hull_meV_per_atom": 127, "band_gap_eV": 0.26, "band_gap_with_spin_orbit_eV": 0.25, "magnetic_order": "antiferromagnetic"}, "notes_on_the_results": {"notes": ["The gap with spin–orbit coupling is HSE06's, less the 0.01 eV that the coupling takes from the gap in r²SCAN+rVV10 on this structure.", "The coupling changes the ground state's gap by at most a third, and on average narrows its direct gaps by under a third of the least one, so the bands are taken not to be inverted by it.", "The remaining notes are on the crystal's structure and ground state.", "The ground state's band edges weren't searched for again with spin–orbit coupling, so its gap with that may be too wide."]}, "run_times": {"this_property": ["HSE06 single point with band energies, 3 runs (40 atoms, 8 k-points, spin-polarised): from 1.7 min (bands at 6 k-points) to 3.6 min (bands at 15 k-points) on 32 vCPUs (AMD EPYC), summing to 8.2 min."]}}